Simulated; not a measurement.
{"fragment": "H", "formula": "H", "covered_by": "N(CH3)2*, 3 in the cell, or 2.7 a nm²", "face": "Mo(110)", "about": "Part of a network of reactions for the thermal atomic layer deposition of Mo on itself. The slab was cut from the crystal at rev-vdW-DF2's lattice (a = 3.149 Å), and is 6.7 Å thick, with its lowest 50% of atoms held. In rev-vdW-DF2's tests of this slab with Cl, CO and an adatom, a finer k-mesh than the energies' moved an energy of adsorption by up to 0.03 eV (1.5%), a wider cell (where the site was the same) by 0.02 eV (0.8%), and more held layers by 0.02 eV (0.9%), where the percentages are of those energies' mean size. ", "method": "Plane-wave PAW DFT in our DFT code. rev-vdW-DF2 made the structures and vibrations, from starts that learned potentials proposed, and r²SCAN+rVV10, optB88-vdW and RPBE are single points on those structures. optB88-vdW is close kin to rev-vdW-DF2, so their agreement shows little. RPBE has no dispersion, so it binds large fragments too weakly, to the slab and to each other. A star marks what is adsorbed. Energies are electronic, with no zero-point energy unless they say so. PET-MAD ran with D3 dispersion. The slab is Mo64, with its lowest 32 atoms held, in a cell of 1.12 nm² by 22.5 Å, with a dipole correction. Its k-mesh is 2×2 shifted for structures and 3×3 for energies, which are extrapolated from a Gaussian smearing of 0.2 eV. Each energy had a search for lower electronic states. rev-vdW-DF2's also tested for a magnet, and the other methods have spin only where it found one. In a bond or a structure the slab's atoms are marked (s) and the layer's (l), and z is from the slab's highest atom under the layer alone. Atoms count as bonded within 1.22 times the sum of their covalent radii plus 0.1 Å, and hollows of different stacking aren't told apart. Wavenumbers are with the slab held still, so by the reduced mass the stretch of a bond to one of its atoms is too low, by up to about half where that atom is much the lighter. The layer is held still too, so the stretch of a heavy atom's bond to one of its light atoms can be several times too low. The layer's copies are spectators, and whatever the equation names is added to them. Every structure has that same count, which stay whole on the slab but are arranged anew, and its energy is taken against the layer alone, as its own search arranged it, which needn't be the lowest way. What is added can squeeze the spectators into the rest of a small cell, which can cost more than on a wide face at this coverage. Only a metal atom that is added, bare or in a complex, may bond to spectators, and not if one of its ligands is their like. Any other bond to one counts as another species, and so as another step. Whether such a layer would form, or last at a process's temperature, isn't tested here.", "the_layer_alone_in_rev-vdW-DF2": {"copies_by_their_bonds": {"N to 2 Mo": 3}}, "known_errors": ["Against 9 binding energies of H, O and small molecules on Ru, Rh and Ir, derived from measurements, the mean absolute error was 0.33 eV (29% of the mean size) in rev-vdW-DF2, 0.49 (43%) in r²SCAN+rVV10, 0.33 (29%) in optB88-vdW and 0.29 (25%) in RPBE. In rev-vdW-DF2, all of them were too strong. RPBE's error is mostly that of NH₃ and two alkanes, which it binds too weakly or not at all. In rev-vdW-DF2, 7 differences between them of over 0.2 eV (0.61 on average) were 25% off, and 100% had the right sign. So rev-vdW-DF2 missed our pass mark (0.2 eV and 25%, with differences under 50% off and 85% right in sign). Trends between faces are barely tested. No measured case had a halogen, a precursor or a large ligand, or was on Mo or a compound.", "That check is of clean faces. Among spectators only two values were checked, water's binding among O on Ru and CO's barrier to burning among O on Rh (with 0.44 of a layer, against the measured 0.5), and the mean absolute error was 0.18 eV (20% of the mean size) in rev-vdW-DF2, 0.33 (37%) in r²SCAN+rVV10, 0.18 (21%) in optB88-vdW and 0.27 (30%) in RPBE. These are too few for a pass.", "A lower arrangement may exist. A fragment that is no step's reactant has seldom had such a start.", "Of 161 random states and tops on covered faces, a search twice as long from another seed found one lower by over 0.1 eV for 29 (18%), by 1.12 eV at most, and only a higher one for 25. It found one for 1 of the 2 that had none.", "In 14 random cases with no spin in the narrower cells, VASP's r²SCAN+rVV10 gave the saddles' heights over their two ends within 0.008 eV of this program's on average (1.0% of their mean size), and 0.04 eV at worst."], "search": "The learned potential PET-MAD relaxed 56 starts, and then 32 changes to the lowest. Another learned potential relaxed the lowest again. DFT relaxed 4 of the proposed structures.", "reaction": "0.5 H2(g) → H*", "its_energy_eV": {"covered": {"rev-vdW-DF2": -0.75, "r²SCAN+rVV10": -0.86, "optB88-vdW": -0.72, "RPBE": -0.63, "range": "0.23 eV, 31% of their mean size (0.14 eV without RPBE)", "signs": "agree"}, "clean": {"rev-vdW-DF2": -0.7, "r²SCAN+rVV10": -0.81, "optB88-vdW": -0.67, "RPBE": -0.58}}, "rise_from_the_clean_face_eV": {"rev-vdW-DF2": -0.05, "r²SCAN+rVV10": -0.05, "optB88-vdW": -0.05, "RPBE": -0.05, "range": "0.00 eV, of values near zero (0.00 eV without RPBE)", "signs": "agree"}, "in_rev-vdW-DF2": {"bonded": "H to 3 Mo", "bonded_on_the_clean_face": "H to 3 Mo", "bonds_to_the_slab_Å": {"H1–Mo(s)": [1.93, 2.03, 2.08]}, "bader_charge_e": -0.48, "work_function_eV": {"the_layer_alone": 3.48, "with_it": 3.47}, "wavenumbers_cm-1": "702 830 1163", "to_the_nearest_spectators_Å": ["H1–H(l) 3.18", "H1–H(l) 4.16", "H1–H(l) 5.04"], "structure_Å": "H1 0.00 0.00 1.03; Mo(s) -1.52 -0.87 -0.09; Mo(s) 1.30 -0.88 -0.08; Mo(s) 0.32 1.66 -0.09; H(l) -2.11 2.14 2.08; H(l) -0.93 -3.91 2.11; H(l) 4.52 0.44 3.22"}, "run_times": ["a search for a fragment's layers with the learned potential PET-MAD (136 atoms): 2,316 s on 16 vCPUs (AMD EPYC).", "anneals by molecular dynamics, and relaxations with a learned potential, and not DFT (91 atoms): 99 s on one shared H100.", "relaxations with a learned potential, and not DFT, 2 runs (91 to 92 atoms): 2 s each on one shared H100.", "rev-vdW-DF2 relaxation of a slab in our DFT code, 9 runs (91 to 92 atoms): 62 to 261 s each on 16 vCPUs (AMD EPYC, Intel Xeon).", "rev-vdW-DF2 single point on a slab in our DFT code, with a search for lower electronic states, 4 runs (91 to 92 atoms): 29 to 574 s each on 16 vCPUs (AMD EPYC, Intel Xeon).", "a search for a fragment's poses with the learned potential PET-MAD (65 atoms): 28 s on 16 vCPUs (AMD EPYC).", "a search for a fragment's poses among spectators with the learned potential PET-MAD (92 atoms): 160 s on 16 vCPUs (Intel Xeon).", "r²SCAN+rVV10 single point on a slab in our DFT code, with a search for lower electronic states, 2 runs (91 to 92 atoms): 415 to 416 s each on 16 vCPUs (Intel Xeon).", "optB88-vdW single point on a slab in our DFT code, with a search for lower electronic states, 2 runs (91 to 92 atoms): 86 to 137 s each on 16 vCPUs (Intel Xeon).", "RPBE single point on a slab in our DFT code, with a search for lower electronic states, 2 runs (91 to 92 atoms): 36 to 76 s each on 16 vCPUs (AMD EPYC, Intel Xeon).", "rev-vdW-DF2 force constants of an adsorbate by finite differences in our DFT code (92 atoms): 84 s on 16 vCPUs (AMD EPYC)."]}